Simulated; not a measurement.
{"formula": "C18H20N6O6", "space_group": "P-1", "property": "electric field gradients and quadrupole couplings", "method": {"name": "r²SCAN+rVV10", "program": "dft", "known_error": "In our tests on 74 crystals, 83 quadrupole couplings of various elements lay typically 10% from the measured ones, and within 25% four times in five, though small ones can be far off."}, "notes": ["The gradients are for atoms at rest. Vzz is the tensor's principal value of largest size. A coupling is the size of eQVzz/h, for the isotope's tabulated quadrupole moment Q (Stone, IAEA, INDC(NDS)-0833, 2021). A site's number counts its element's sites in the structure's order.", "Our tests had no ²H, and no ¹⁴N in a molecule. Where water or a CH₃, NH₃ or NH₄ group turns, a measured coupling is an average, and can be far smaller.", "The remaining notes are on the crystal's structure and ground state.", "In a crystal of molecules, the gap in r²SCAN+rVV10 was typically 35 to 45% narrower than by G₀W₀ in our tests."], "caution": "Some of these results are doubtful; see the notes after them.", "values": {"sites": {"C1": {"Vzz_1e21_V_per_m2": 2.76, "asymmetry": 0.08}, "C2": {"Vzz_1e21_V_per_m2": 2.7, "asymmetry": 0.46}, "C3": {"Vzz_1e21_V_per_m2": 2.76, "asymmetry": 0.07}, "C4": {"Vzz_1e21_V_per_m2": 2.22, "asymmetry": 0.14}, "C5": {"Vzz_1e21_V_per_m2": 4.15, "asymmetry": 0.05}, "C6": {"Vzz_1e21_V_per_m2": -3.73, "asymmetry": 0.59}, "C7": {"Vzz_1e21_V_per_m2": 1.85, "asymmetry": 0.78}, "C8": {"Vzz_1e21_V_per_m2": -2.64, "asymmetry": 0.7}, "C9": {"Vzz_1e21_V_per_m2": 3.07, "asymmetry": 0.41}, "H1": {"Vzz_1e21_V_per_m2": 2.89, "asymmetry": 0.08, "isotope": "2H", "quadrupole_coupling_size_MHz": 0.2, "highest_NQR_line_MHz": 0.154}, "H2": {"Vzz_1e21_V_per_m2": 2.91, "asymmetry": 0.07, "isotope": "2H", "quadrupole_coupling_size_MHz": 0.201, "highest_NQR_line_MHz": 0.154}, "H3": {"Vzz_1e21_V_per_m2": 2.81, "asymmetry": 0.04, "isotope": "2H", "quadrupole_coupling_size_MHz": 0.194, "highest_NQR_line_MHz": 0.148}, "H4": {"Vzz_1e21_V_per_m2": 2.76, "asymmetry": 0.06, "isotope": "2H", "quadrupole_coupling_size_MHz": 0.191, "highest_NQR_line_MHz": 0.146}, "H5": {"Vzz_1e21_V_per_m2": 2.78, "asymmetry": 0.09, "isotope": "2H", "quadrupole_coupling_size_MHz": 0.192, "highest_NQR_line_MHz": 0.148}, "H6": {"Vzz_1e21_V_per_m2": 2.42, "asymmetry": 0.21, "isotope": "2H", "quadrupole_coupling_size_MHz": 0.167, "highest_NQR_line_MHz": 0.134}, "H7": {"Vzz_1e21_V_per_m2": 2.77, "asymmetry": 0.06, "isotope": "2H", "quadrupole_coupling_size_MHz": 0.191, "highest_NQR_line_MHz": 0.147}, "H8": {"Vzz_1e21_V_per_m2": 2.92, "asymmetry": 0.21, "isotope": "2H", "quadrupole_coupling_size_MHz": 0.202, "highest_NQR_line_MHz": 0.162}, "H9": {"Vzz_1e21_V_per_m2": 2.66, "asymmetry": 0.07, "isotope": "2H", "quadrupole_coupling_size_MHz": 0.184, "highest_NQR_line_MHz": 0.141}, "H10": {"Vzz_1e21_V_per_m2": 2.59, "asymmetry": 0.07, "isotope": "2H", "quadrupole_coupling_size_MHz": 0.179, "highest_NQR_line_MHz": 0.138}, "O1": {"Vzz_1e21_V_per_m2": 21.4, "asymmetry": 0.89, "isotope": "17O", "quadrupole_coupling_size_MHz": 13.2, "highest_NQR_line_MHz": 3.56}, "O2": {"Vzz_1e21_V_per_m2": 21.7, "asymmetry": 0.74, "isotope": "17O", "quadrupole_coupling_size_MHz": 13.4, "highest_NQR_line_MHz": 3.7}, "O3": {"Vzz_1e21_V_per_m2": 21.5, "asymmetry": 0.83, "isotope": "17O", "quadrupole_coupling_size_MHz": 13.3, "highest_NQR_line_MHz": 3.62}, "N1": {"Vzz_1e21_V_per_m2": -3.73, "asymmetry": 0.92, "Vzz_axis": "at 89° to the line to its nearest atom, an H", "isotope": "14N", "quadrupole_coupling_size_MHz": 1.84, "highest_NQR_line_MHz": 1.81}, "N2": {"Vzz_1e21_V_per_m2": -0.23, "asymmetry": 0.86, "Vzz_axis": "at 87° to its shortest bond (to O)", "isotope": "14N", "quadrupole_coupling_size_MHz": 0.113, "highest_NQR_line_MHz": 0.109}, "N3": {"Vzz_1e21_V_per_m2": -8.06, "asymmetry": 0.43, "Vzz_axis": "at 84° to the line to its nearest atom, an H", "isotope": "14N", "quadrupole_coupling_size_MHz": 3.99, "highest_NQR_line_MHz": 3.42}}}, "structure": {"cell": {"a": 7.45, "b": 8.532, "c": 8.552, "alpha": 65.75, "beta": 75.24, "gamma": 65.55}, "sites": [["C", "2i", 0.0138, 0.1321, 0.3403], ["C", "2i", 0.1724, 0.872, 0.5783], ["C", "2i", 0.1848, 0.0059, 0.4175], ["C", "2i", 0.1659, 0.6573, 0.2903], ["C", "2i", 0.1761, 0.4956, 0.2752], ["C", "2i", 0.206, 0.7905, 0.1448], ["C", "2i", 0.228, 0.4731, 0.1181], ["C", "2i", 0.2708, 0.6128, 0.9702], ["C", "2i", 0.3608, 0.7323, 0.6566], ["H", "2i", 0.0256, 0.2342, 0.2144], ["H", "2i", 0.1284, 0.6776, 0.4129], ["H", "2i", 0.1479, 0.3862, 0.3891], ["H", "2i", 0.2017, 0.9202, 0.1407], ["H", "2i", 0.2422, 0.3496, 0.1007], ["H", "2i", 0.2812, 0.8778, 0.8851], ["H", "2i", 0.3295, 0.01, 0.3525], ["H", "2i", 0.3202, 0.4811, 0.8041], ["H", "2i", 0.4455, 0.8014, 0.6742], ["H", "2i", 0.456, 0.6634, 0.5663], ["O", "2i", 0.2528, 0.1772, 0.9415], ["O", "2i", 0.3189, 0.0781, 0.7283], ["O", "2i", 0.3193, 0.3479, 0.6803], ["N", "2i", 0.2557, 0.7681, 0.9892], ["N", "2i", 0.2969, 0.201, 0.7845], ["N", "2i", 0.3294, 0.5918, 0.8167]], "relaxed_in": "r²SCAN+rVV10", "starting_structure": "a measured one from the Crystallography Open Database"}, "ground_state": {"method": "r²SCAN+rVV10", "program": "dft", "energy_above_hull_meV_per_atom": 340, "magnetic_order": "none"}, "notes_on_the_results": {"notes": ["By Löwdin's projections, N1's p orbital along the axis of Vzz holds 1.47 electrons, and the two across it 1.26 each on average; N2's p orbital along the axis of Vzz holds 1.16 electrons, and the two across it 0.98 each on average; N3's p orbital along the axis of Vzz holds 1.61 electrons, and the two across it 1.23 each on average. These counts move charge from anions to cations, so they compare only between sites with like neighbours, and to about 0.03 electron. In our tests such counts followed large changes of a gradient, but not always those of about 10%.", "Where the asymmetry is near 1, Vzz's sign and axis say little.", "The remaining notes are on the crystal's structure and ground state.", "Its volume ends 6% smaller and its cell's a ends 6% shorter than in the measured structure from which it began. The calculation leaves out thermal and zero-point expansion."]}, "run_times": {"this_property": ["r²SCAN+rVV10 single point with electric field gradients (50 atoms, 100 k-points): 22 s on 16 vCPUs (AMD EPYC).", "r²SCAN+rVV10 single point (50 atoms, 100 k-points): 33 s on 16 vCPUs (AMD EPYC).", "Together these used 15 vCPU-minutes."]}}